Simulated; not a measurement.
{"formula": "Sn(SeO3)2", "space_group": "R3", "property": "refractive index and optical absorption", "method": {"name": "r²SCAN+rVV10 by independent particles, moved to HSE06's gap, without excitons, local fields, phonons or spin–orbit coupling", "program": "dft", "known_error": "In our tests on 54 crystals with direct gaps over 1.2 eV, it missed the refractive index measured below the gap by 3% on average, while Abbe numbers were about a quarter too high, and absorption near the edge was often only half the measured."}, "notes": ["Local fields would lower the index and the absorption most for light polarised perpendicular to its layers. In our tests on four layered semiconductors, that index less the one within the layers was 0.2 to 0.6 too high, so a large birefringence may be half the real one, and a small one many times too small or of the wrong sign.", "Coordinates of k are in the reciprocal axes of the conventional cell.", "The remaining notes are on the crystal's structure and ground state.", "The gap in r²SCAN+rVV10 is typically 20 to 30% too narrow, by our tests."], "caution": "The crystal's structure or ground state is in some doubt; see the notes after the results.", "structure": {"cell": {"a": 4.903, "c": 18.743}, "sites": [["Sn", "3a", 0, 0, 0], ["Se", "3a", 0, 0, 0.229], ["Se", "3a", 0, 0, 0.438], ["O", "9b", 0.0239, 0.3443, 0.0669], ["O", "9b", 0.0235, 0.679, 0.9334]], "relaxed_in": "r²SCAN+rVV10", "starting_structure": "a calculated one from the Alexandria database"}, "values": {"refractive_index_at_long_wavelengths": 1.88, "electronic_permittivity": 3.53, "refractive_index_at_589_nm": 1.92, "refractive_index_at_589_nm_by_polarisation": {"across c": 1.98, "along c": 1.79}, "birefringence_at_long_wavelengths": 0.178, "birefringence_at_589_nm": 0.191, "abbe_number": 33, "onset_of_direct_absorption_at_1_per_μm_eV": 4.7, "onset_above_band_gap_eV": 0.1, "onset_of_direct_absorption_at_10_per_μm_eV": 4.73, "direct_absorption_at_589_nm_per_μm": 0, "efficiency_of_an_ideal_solar_cell_0.5_μm_thick_by_direct_absorption_percent": 0.0}, "ground_state": {"method": "r²SCAN+rVV10", "program": "dft", "energy_above_hull_meV_per_atom": 62, "magnetic_order": "none"}, "notes_on_the_results": {"notes": ["Every transition is moved up by 1.00 eV, which makes the least direct gap 4.70 eV, as in HSE06. The band gap in HSE06 is 4.60 eV, and without phonons nothing is absorbed between the two.", "The transition across r²SCAN+rVV10's least direct gap, at a point near k = (0.34, 0.28, 0.95), is weak: its Kane energy 2|p|²/m is 0.47 eV, as a mean over polarisations (0.69 across c and 0.02 along c). The first transition at that point whose mean Kane energy is 1 eV or more lies 1.97 eV higher. But absorption is strong just above that gap, so the transition across the least direct gap doesn't describe the edge.", "The polarisations' onsets lie close together: their spread, from where one reaches 1 per μm to where all do, is 0.03 eV.", "Up to 12 eV, the mean ε₂, smoothed by 0.1 eV, has 5 peaks, of which the lowest in energy and the most prominent are 1.2 at 4.9 eV, 3.9 at 6.6 eV, 4.4 at 9.2 eV and 4.0 at 11.0 eV.", "The onsets share the error of HSE06's gap. In our tests on crystals other than halides to which it gave 4 to 6 eV, HSE06 missed 14 measured band gaps by 0.4 eV on average, nearly always too narrow, and 28 edges of absorption by as much, either way.", "The remaining notes are on the crystal's structure and ground state.", "The crystal lies 62 meV per atom above another structure of this formula, one from the Materials Project in space group P2_1/c."]}, "run_times": {"this_property": ["HSE06 single point with band energies (9 atoms, 49 k-points, bands at 5 k-points): 18 s on 16 vCPUs (AMD EPYC).", "r²SCAN+rVV10 single point with independent-particle optics (9 atoms, 196 k-points, 70 bands, k·p interpolation between the k-points): 21 s on 4 vCPUs (Intel Xeon).", "r²SCAN+rVV10 single point with independent-particle optics (9 atoms, 196 k-points, 1 k-point for the optics, 17 empty bands): 17 s on 4 vCPUs (Intel Xeon).", "Together these used 7.3 vCPU-minutes."]}}